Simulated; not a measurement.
{"formula": "Li4ZnMnO6", "space_group": "C2", "property": "orbital make-up of the electronic states", "method": {"name": "r²SCAN+U (U = 1.7 eV on Mn), with Löwdin's projections of the states", "program": "our DFT code", "known_error": "In our tests on eleven compounds of Cr to Ni, VASP's U, which acts on other orbitals than our DFT code's, gave the d states 1 to 9 points more of the valence edge, in one made the lowest empty state another band's, and moved the d states' centre up by up to 0.4 eV and the anion's p down by up to 0.6 in the five where those were compared, while another choice of orbitals often changes a share by 10 to 60% of itself."}, "notes": ["Our DFT code projects the states on free atoms' orbitals, made orthogonal by Löwdin's method, and our own script averages over energy, so counts and shares are approximate.", "A shell's centre is the mean energy of the middle 80% of its filled states, over all its element's atoms, and its marks are the means around their 10% and 90% points. Its count includes its share of the bonds, so a formally empty shell has one too.", "What a shell has below the lowest energy that is counted, as in the 2s bands of N, O and F, is left out, so its count can be short.", "In our tests against measurement (in arXiv:1505.05245 and arXiv:2007.11150), r²SCAN put the d states of Zn and Cd 1.6 to 3.2 eV too high.", "Energies are from the valence-band top, and states are counted down to −12 eV, or −17 for Zn 3d. A shell may have gaps between its marks, so its centre is a mean and needn't be a level. Weight in a distant band can pull a mark far out, and the centre too.", "The U lowers the filled states of the shell that it acts on and raises the empty ones, so these figures depend on its size.", "The shares of the highest filled and the lowest empty state are means over any states that are degenerate with them. Those within 0.3 eV can differ, since a flatter band nearby can outweigh that state.", "The rest of the states lies in shells that aren't named, such as most elements' outer s, or in no orbital, as between the atoms. Most metals' empty p shells aren't projected on, so their neighbours' counts and shares take in part of that weight.", "The remaining notes are on the crystal's structure and ground state.", "In our tests on oxides, the gap in r²SCAN with a U missed measured ones by 0.5 eV on average, and was about as often too wide as too narrow.", "r²SCAN+U can choose the wrong magnetic order, or give one to a crystal that really has none."], "caution": "The crystal's structure or ground state is in some doubt; see the notes after the results.", "values": {"filled_shells": {"Zn 3d": {"electrons_per_atom": 9.7, "centre_eV": -5.84, "lower_mark_eV": -6.5, "upper_mark_eV": -3.6}, "Mn 3d": {"electrons_per_atom": 4.8, "centre_eV": -3.31, "lower_mark_eV": -5.5, "upper_mark_eV": -0.8}, "O 2p": {"electrons_per_atom": 5.1, "centre_eV": -2.15, "lower_mark_eV": -4.8, "upper_mark_eV": -0.4}}, "shares_within_0.3_eV_of_the_valence_band_top_percent": {"O 2p": 92, "Mn 3d": 4, "Zn 3d": 2, "the rest": 2}, "shares_within_0.3_eV_of_the_conduction_band_bottom_percent": {"O 2p": 85, "Zn 3d": 11, "Mn 3d": 1, "the rest": 2}, "shares_of_the_highest_filled_state_percent": {"O 2p": 98, "Mn 3d": 1, "the rest": 1}, "shares_of_the_lowest_empty_state_percent": {"O 2p": 83, "Zn 3d": 13, "Mn 3d": 2, "the rest": 3}}, "structure": {"cell": {"a": 5.002, "b": 8.63, "c": 5.036, "beta": 109.91}, "sites": [["Li", "2a", 0, 0, 0], ["Li", "2a", 0, 0.3241, 0], ["Li", "2a", 0, 0.671, 0], ["Li", "2b", 0, 0.1636, 0.5], ["Zn", "2b", 0, 0.8292, 0.5], ["Mn", "2b", 0, 0.497, 0.5], ["O", "4c", 0.222, 0.6562, 0.735], ["O", "4c", 0.234, 0.4887, 0.2733], ["O", "4c", 0.2448, 0.3447, 0.729]], "relaxed_in": "r²SCAN+U (U = 1.7 eV on Mn)", "starting_structure": "a calculated one from the Open Quantum Materials Database"}, "ground_state": {"method": "r²SCAN+U", "program": "our DFT code", "energy_above_hull_meV_per_atom": 96, "magnetic_order": "antiferromagnetic"}, "notes_on_the_results": {"notes": ["The remaining notes are on the crystal's structure and ground state.", "The electrons with a U may settle in several states, and this is the lowest that a search found in this cell."]}, "run_times": {"this_property": ["Our DFT code, r²SCAN+U single point with density of states (24 atoms, 147 k-points, 1,014-point k-mesh for the density of states, spin-polarised): 2.1 min on 16 vCPUs (Intel Xeon)."]}}